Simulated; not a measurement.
{"formula": "Hf6MnTe2", "space_group": "P-62m", "property": "magnetic ordering temperature, exchange couplings and magnons", "method": {"name": "r²SCAN linear response, with a classical Monte Carlo", "program": "The DFT code and UppASD 6.0.2"}, "notes": ["The spins are turned slightly, with all the electrons free to relax, and the energy is mapped on E = −Σ J e·e over pairs of unit vectors, so a positive J favours parallel spins.", "The Curie–Weiss temperature is much rougher than an ordering temperature, and can have the wrong sign where couplings compete.", "A coupling's neighbours are the number of such pairs that an atom of its first site has, on average.", "The values leave out spin–orbit coupling.", "The remaining notes are on the crystal's structure and ground state.", "r²SCAN can give a metal moments that are too large, or that the real one lacks, and can choose the wrong order."], "caution": "Some of these results are doubtful; see the notes after them.", "values": {"curie_temperature_K": 394, "mean_field_temperature_K": 753, "curie_weiss_temperature_K": 753, "model_keeps_the_order": true, "magnon_bandwidth_meV": 333, "mean_spins_with_what_they_induce_μB": {"Mn": 2.17}, "chief_couplings": [{"pair": "Mn–Mn", "distance_Å": 3.63, "neighbours": 2, "J_meV": 78.3}, {"pair": "Mn–Mn", "distance_Å": 7.26, "neighbours": 2, "J_meV": 4.7}, {"pair": "Mn–Mn", "distance_Å": 7.69, "neighbours": 6, "J_meV": 1.7}, {"pair": "Mn–Mn", "distance_Å": 8.5, "neighbours": 12, "J_meV": 1.2}]}, "structure": {"cell": {"a": 7.687, "c": 3.632}, "sites": [["Hf", "3f", 0.4013, 0, 0], ["Hf", "3g", 0.7595, 0, 0.5], ["Mn", "1a", 0, 0, 0], ["Te", "2d", "1/3", "2/3", 0.5]], "relaxed_in": "r²SCAN", "starting_structure": "a calculated one from the Open Quantum Materials Database"}, "ground_state": {"method": "r²SCAN", "program": "dft", "energy_above_hull_meV_per_atom": 35, "magnetic_order": "ferromagnetic"}, "notes_on_the_results": {"notes": ["In this calculation it is a metal.", "All of one atom's couplings add up to: Mn +195 meV. The model fades them out between 12 and 24 Å, and each sum is of the faded ones, though the chief couplings are given whole.", "In the model this order is stable against every small turn, so no spiral, canting or other order lies lower.", "The magnons are from linear spin-wave theory without anisotropy, and the stiffness D of ħω = Dq² is 696 meV Å², the geometric mean of three principal values that run from 480 to 1400. That is an exchange stiffness A of 3.3 pJ/m. But the long waves depend too much on distant couplings for that to be given as a value. The higher magnons would be broadened by the electrons' spin flips.", "The response is on a k-mesh of 686 points, with a smearing of 0.1 eV.", "A metal's distant couplings converge slowly. In our test on 142 metals of up to 16 atoms, by the force theorem, a k-mesh 1.5 times as fine, with the couplings faded out by 36 Å, changed the mean-field temperature by a median 1%. It changed those stiffnesses and magnon speeds that we would give as values by a median 3%, and one in ten by over 14%, and it reversed the order's stability against small turns in 9 of the metals."]}, "run_times": {"this_property": ["r²SCAN single point (9 atoms, 128 k-points, spin-polarised, light settings): 20 s on 4 vCPUs (AMD EPYC).", "r²SCAN single point with exchange couplings (9 atoms, 686 k-points, spin-polarised): 12 min on 16 vCPUs (Intel Xeon).", "UppASD, classical Heisenberg Monte Carlo temperature scan with the model's ground state and spin waves (1 spin and 162 couplings per cell, supercells of some thousands of spins): 4.0 min on 2 vCPUs (AMD EPYC).", "Together these used 3.4 vCPU-hours."]}}